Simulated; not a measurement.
{"formula": "CaTi8S16", "space_group": "P-3m1", "property": "one free layer's structure and bands, and the energy to peel it off the crystal", "method": {"name": "r²SCAN+rVV10", "program": "dft", "known_error": "In our tests its exfoliation energies lay within the wide scatter of measurements for three crystals and 35% under the one measurement for a fourth, and of gapless layers only graphene has been compared, whose work function it put 0.3 eV too low."}, "notes": ["The layer's values leave out spin–orbit coupling.", "The shortest contact between the crystal's layers is S–S.", "The layer was relaxed with about 14 Å of vacuum between its images, keeping its symmetry, and wasn't tested for distortions or unstable vibrations. Its cell is converged to about 0.3% by its stress, with any steps made between relaxations in fixed cells.", "The space group and the ground state are the bulk crystal's, as are the sizes of the errors in the later notes, though their warnings about the method hold for the layer too."], "structure": {"free_layer": {"layer_group_in_its_standard_setting": "p-3m1", "cell": {"a": 6.824, "b": 6.824, "gamma": 120.0}, "columns": ["element", "x", "y", "height_Å"], "atoms": [["Ca", 0.0, 0.0, 0.0], ["Ti", 0.0, 0.0, -3.479], ["Ti", 0.0043, 0.5021, -3.41], ["Ti", 0.4979, 0.5021, -3.41], ["Ti", 0.4979, 0.9957, -3.41], ["Ti", 0.5021, 0.0043, 3.41], ["Ti", 0.5021, 0.4979, 3.41], ["Ti", 0.9957, 0.4979, 3.41], ["Ti", 0.0, 0.0, 3.479], ["S", 0.1674, 0.3347, -4.824], ["S", 0.1674, 0.8326, -4.824], ["S", 0.6653, 0.8326, -4.824], ["S", 0.6667, 0.3333, -4.777], ["S", 0.3339, 0.1669, -1.972], ["S", 0.8331, 0.1669, -1.972], ["S", 0.8331, 0.6661, -1.972], ["S", 0.3333, 0.6667, -1.962], ["S", 0.6667, 0.3333, 1.962], ["S", 0.1669, 0.3339, 1.972], ["S", 0.1669, 0.8331, 1.972], ["S", 0.6661, 0.8331, 1.972], ["S", 0.3333, 0.6667, 4.777], ["S", 0.3347, 0.1674, 4.824], ["S", 0.8326, 0.1674, 4.824], ["S", 0.8326, 0.6653, 4.824]], "relaxed_in": "r²SCAN+rVV10"}, "bulk_crystal": {"cell": {"a": 6.824, "c": 12.525}, "sites": [["Ca", "1a", 0, 0, 0], ["Ti", "2c", 0, 0, 0.2772], ["Ti", "6i", 0.4978, 0.5022, 0.2719], ["S", "2d", "1/3", "2/3", 0.1562], ["S", "2d", "1/3", "2/3", 0.619], ["S", "6i", 0.167, 0.833, 0.843], ["S", "6i", 0.1673, 0.8327, 0.3846]], "relaxed_in": "r²SCAN+rVV10", "starting_structure": "a calculated one from the Materials Project"}}, "values": {"exfoliation_energy_meV_per_Å2": 23.8, "exfoliation_energy_meV_per_atom": 38, "layer_band_gap_eV": 0.0, "layer_states_at_fermi_level_per_eV_per_atom": 0.45, "layer_work_function_eV": 5.6, "layer_magnetic_order": "none", "layer_thickness_between_outermost_nuclei_Å": 9.65, "layer_strain_when_freed_percent": 0.0, "layer_spacing_in_the_crystal_Å": 12.52, "shortest_contact_between_layers_Å": 3.5}, "ground_state": {"method": "r²SCAN+rVV10", "program": "dft", "energy_above_hull_meV_per_atom": 0, "magnetic_order": "none"}, "run_times": {"this_property": ["r²SCAN+rVV10 single point, 12 runs (25 atoms): from 6 s (64 k-points, cell with vacuum) to 52 s (384 k-points) on 16 vCPUs, summing to 4.6 min.", "r²SCAN+rVV10 relaxation in a fixed cell, 2 runs (25 atoms, 64 k-points, cell with vacuum): 11 s (4 steps) and 17 s (5 steps) on 16 vCPUs (AMD EPYC).", "r²SCAN+rVV10 single point with band energies (25 atoms, 64 k-points, bands at 59 k-points, cell with vacuum): 20 s on 16 vCPUs (AMD EPYC).", "Together these used 87 vCPU-minutes."]}}